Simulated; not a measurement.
{"formula": "PtPuBr6", "space_group": "C2/m", "property": "magnetic ground state among collinear orders", "method": {"name": "r²SCAN+rVV10", "program": "dft", "known_error": "On compounds of Ce, Yb and the actinides in our tests, it told rightly whether a magnet has a net moment or is an antiferromagnet in 29 of 41, and gave moments to 30 of 43 that have no magnetic order."}, "notes": ["The moments are spins alone, and a site's is that within a sphere whose radius is about 0.4 of its atom's shortest bond.", "A label such as Br1 counts that element's sites, in the structure's order.", "The values with spin–orbit coupling rest on a further run, with no atom moved and the spins started along c. All the others leave it out. A small change in an actinide's spin doesn't show that the coupling matters little.", "A partly filled 5f shell has several states in r²SCAN, and a calculation can end in one that is up to 0.1 eV per atom above the lowest, with another gap and another ranking of the magnetic orders.", "The moments on plutonium are the spins alone, without the orbital moment, which opposes the spin and is usually as large or larger. The real moments on plutonium, and their order, may be quite different, or they may vanish. With five 5f electrons plutonium's real moment is about 1 μB at most, and with six it is zero, so a larger spin here doesn't mean a larger real moment.", "r²SCAN puts the filled 5f levels of plutonium too high and the empty ones too low, so the real gap may be much wider than r²SCAN's, as it was by 1.5 to 2 eV in our tests of three dioxides."], "caution": "Some of these results are doubtful; see the notes after them.", "structure": {"cell": {"a": 6.956, "b": 11.077, "c": 7.01, "beta": 112.71}, "sites": [["Pt", "2a", 0, 0, 0], ["Pu", "2d", 0, 0.5, 0.5], ["Br", "4i", 0.2746, 0, 0.7354], ["Br", "8j", 0.2087, 0.1632, 0.2234]], "relaxed_in": "r²SCAN+rVV10", "starting_structure": "a calculated one from the Alexandria database"}, "values": {"magnetic_order": "antiferromagnetic", "kind_of_order_is_decided_in_this_method": true, "net_moment_μB_per_formula_unit": 0.0, "site_moments_μB": {"Pu": [4.27, -4.27], "Br1": [0.1, -0.1]}, "with_spin_orbit": {"sizes_of_spin_moments_μB": {"Pu": 4.06}}, "without_it_on_the_same_k_points": {"sizes_of_spin_moments_μB": {"Pu": 4.27}}, "list_of_orders": [{"order": "the ground state's order (spins opposed in none of the Pu–Pu pairs at 6.54 Å and all at 7.05 Å)", "energy_meV_per_magnetic_atom": -6.1}, {"order": "spins opposed in half of the Pu–Pu pairs at 6.54 Å and none at 7.05 Å", "energy_meV_per_magnetic_atom": -5.5}, {"order": "spins opposed in all of the Pu–Pu pairs at 6.54 Å and all at 7.05 Å", "energy_meV_per_magnetic_atom": -5.4}, {"order": "parallel spins", "energy_meV_per_magnetic_atom": 0}]}, "ground_state": {"method": "r²SCAN+rVV10", "program": "dft", "energy_above_hull_meV_per_atom": 88}, "notes_on_the_results": {"notes": ["By their coarse meshes of k-points, the list's energies can be several meV off.", "Spins are parallel out to 6.96 Å, and opposed in all of the Pu–Pu pairs at 7.01 Å and in all at 7.74 Å. The spins form alternating (001) layers, 6.5 Å apart. With its spins parallel, the net moment is 4.00 μB per formula unit, which counts the spin outside the spheres too.", "This is the lowest state found from ten collinear starts. The list's distances and energies, per Pu, are from rougher runs with fewer k-points, on the structure relaxed from parallel spins. With the two compared states relaxed and with the full k-points, this state lies 7.1 meV per Pu below parallel spins. The list leaves out further states, from +0.7 up."]}}